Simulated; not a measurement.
{"formula": "CuZnGaSe3", "space_group": "Cm", "property": "point defect", "of": {"defect": "Zn on Cu's site"}, "method": {"name": "r²SCAN supercell at one k-point, searched from several starting structures in PBEsol, corrected for its size, and set against HSE06's band edges", "program": "VASP 6.6.1, with our DFT code for the band edges and the permittivity, and pydefect 0.10.1 for the correction", "known_error": "This sort of defect wasn't checked systematically, but donors' levels deeper than 0.1 eV were 0.4 eV from measured ones on average, and anion vacancies' 0.6 eV; formation energies were 0.5 eV off for Schottky and Frenkel pairs, nearly all in halides, and a like calculation of neutral oxygen vacancies was 0.8 eV off."}, "notes": ["Charges from +1 to −1 were calculated, in a supercell of 48 atoms whose images lie 9.7 Å apart. There, at one mean-value k-point, away from Γ, VASP relaxed eight defect structures with PBEsol, and then, with r²SCAN, the best at each charge that the defect held. A relaxation stops, often at its first step in the second functional, once it is predicted to gain under 4 meV more in the first or 8 meV in the second, and that gain is counted. One that runs out of steps may have up to 50 meV left. The size correction (after Kumagai and Oba) uses a static permittivity of 10.3 to 10.9 by axis, from our DFT code's perturbation theory with r²SCAN. That functional gives this crystal a direct gap of only 0.43 eV, so the permittivity is a rough one, from a coarse k-mesh that avoids the points of high symmetry.", "Only the nearest neighbours are listed, so longer bonds may be left out.", "The remaining notes are on the crystal's structure and ground state.", "r²SCAN puts Cu's and Ag's filled d levels too high, so such a compound's gap is typically 0.6 to 1.1 eV too narrow, and can close."], "caution": "Some of these results are doubtful; see the notes after them.", "structure": {"cell": {"a": 13.153, "b": 3.971, "c": 5.63, "beta": 115.33}, "sites": [["Cu", "2a", 0, 0, 0], ["Zn", "2a", 0.3358, 0, 0.3422], ["Ga", "2a", 0.6635, 0, 0.6838], ["Se", "2a", 0.1636, 0, 0.4212], ["Se", "2a", 0.4996, 0, 0.763], ["Se", "2a", 0.8347, 0, 0.0857]], "relaxed_in": "r²SCAN", "starting_structure": "a calculated one from the Materials Project"}, "values": {"stable_charges": null, "transition_levels": null, "formation_energy_with_fermi_level_at_valence_band_top_eV": null, "formation_energy_with_fermi_level_in_mid_gap_eV": null}, "ground_state": {"method": "r²SCAN", "program": "our DFT code", "energy_above_hull_meV_per_atom": 15, "magnetic_order": "none"}, "notes_on_the_results": {"notes": ["The band edges are HSE06's, by our DFT code, 1.2 eV apart. Aligned by the mean electrostatic potential, HSE06's valence-band top lies 0.56 eV below r²SCAN's, and its conduction-band bottom 0.20 eV above r²SCAN's, whose gap is 0.43 eV with the supercell's settings. Unless it is said below, a deep level stays put while those edges move, so its depth changes by that edge's shift.", "The defect's levels aren't settled, since at a charge of −1 the whole cell rearranged. Started from the same rearrangement, the perfect supercell gains nothing that matters in PBEsol, so the rearrangement is the defect's own, and reaches too far for this cell.", "The study goes on without counting those runs of the defect, so none of the numbers below is settled. That leaves no calculated state at a charge of −1, though one there may be stable. It may lie far lower, so any formation energy below may be far too high, and any charge beyond those that were calculated is a guess. As the Fermi level rises through the gap, the defect's charge goes from +1 to 0. (+1/0) is shallow: no deeper state of its electron was found, and a hydrogen-like model with a calculated band mass of 0.12 free-electron masses binds it by roughly 0.014 eV.", "At a charge of +1, it has 4 Se at 2.44 to 2.51 Å, where Cu had 4 Se at 2.39 to 2.43 Å.", "Formation energy, not settled: 0.25 eV with the Fermi level in mid-gap (−0.34 eV at the valence-band top and 0.84 eV at the conduction-band bottom), under the conditions of growth that favour the defect most, with chemical potentials, counted from the elements at 0 K, of −0.81 eV for Zn and 0.00 eV for Cu, in equilibrium with elemental Cu, solid CuGaSe₂ from the Materials Project and solid ZnGa₂Se₄ from the Materials Project. Under the conditions that favour it least, it costs 0.42 eV more. Where the energy is below zero, the defect would form until it had moved the Fermi level. These energies put the crystal 15 meV per atom above its competing phases of other formulas, which is within the functional's error, so it is taken as level with them, which narrows the chemical potentials' range or fixes them.", "At a charge of −1 at least one starting structure didn't settle, or rearranged the whole cell, and is left out. At a charge of −1 the extra electrons spread widely from each of the search's usual starting structures that settled in PBEsol, whose conduction band lies too low. So three distorted starting structures were relaxed again at a k-point where that band lies 0.19 eV higher. The lowest structure that kept those electrons localised is the best at that charge back at the usual k-point, but its distortion reaches too far for this cell. A DX centre isn't ruled out.", "These further numbers aren't settled. A state at a charge of −1 isn't counted, since the whole cell rearranged. If it is counted, then by r²SCAN's own states, at +1 and −1, the uncounted state at a charge of −1 misses being stable by 0.95 eV."]}, "run_times": {"this_property": ["Our DFT code, r²SCAN single point (6 atoms, 64 k-points): 9 s on 4 vCPUs (AMD EPYC).", "Our DFT code, HSE06 single point with band energies (6 atoms, 135 k-points, bands at 3 k-points): 2.0 min on 16 vCPUs (AMD EPYC).", "Our DFT code, r²SCAN single point with band energies (6 atoms, 135 k-points, bands at 4 k-points): 13 s on 4 vCPUs (AMD EPYC).", "Our DFT code, r²SCAN DFPT permittivity and Born charges with their ground state (6 atoms, 72 k-points): 1.7 min on 16 vCPUs (AMD EPYC).", "Our DFT code, r²SCAN DFPT Γ-point phonons with their ground state (6 atoms, 72 k-points): 6.8 min on 16 vCPUs (AMD EPYC).", "pydefect, finite-size charge corrections, 12 runs: 2 to 4 s each on 4 vCPUs, summing to 34 s.", "Its runs, timed or not, include those on the perfect crystal, and any on an element, but not those behind its hull of competing phases."]}}